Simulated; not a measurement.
{"formula": "ZnS", "space_group": "P6_3mc", "property": "refractive index and optical absorption", "method": {"name": "r²SCAN by independent particles, moved to HSE06's gap, without excitons, local fields, phonons or spin–orbit coupling", "program": "dft", "known_error": "In our tests on 54 crystals with direct gaps over 1.2 eV, it missed the refractive index measured below the gap by 3% on average, while Abbe numbers were about a quarter too high, and absorption near the edge was often only half the measured."}, "notes": ["The onsets share the error of HSE06's gap. In our tests on 150 semiconductors to which it gave 1 to 4 eV, HSE06 missed the measured gap by 0.3 eV on average, and was up to about 1 eV too narrow in ionic ones.", "The remaining notes are on the crystal's structure and ground state.", "The gap in r²SCAN is typically 20 to 30% too narrow, by our tests."], "values": {"refractive_index_at_long_wavelengths": 2.28, "electronic_permittivity": 5.21, "refractive_index_at_589_nm": 2.37, "birefringence_at_long_wavelengths": 0.006, "birefringence_at_589_nm": 0.007, "abbe_number": 20, "onset_of_direct_absorption_at_1_per_μm_eV": 3.43, "onset_above_band_gap_eV": 0.03, "onset_of_direct_absorption_at_10_per_μm_eV": 4.63, "direct_absorption_at_589_nm_per_μm": 0, "efficiency_of_an_ideal_solar_cell_0.5_μm_thick_by_direct_absorption_percent": 1.5}, "measured": ["Measured on ZnS (phase not stated): electronic permittivity 5.13 (single crystal, square of refractive index extrapolated to long wavelength, prism refraction).", "Measured on ZnS (phase not stated): electronic permittivity 5.14 (298 K).", "Measured on ZnS (phase not stated): electronic permittivity 5.1 (square of refractive index).", "Measured on ZnS (zincblende, F-43m): refractive index 2.25 (at 10600 nm).", "Measured on ZnS (phase not stated): refractive index 2.368 (single crystal, at 589.3 nm, 300 K).", "Measured on ZnS (phase not stated): refractive index 2.3 (visible spectrum).", "Measured on ZnS (wurtzite, P63mc): size of the birefringence 0.004 (single crystal, at 1400 nm).", "Measured on ZnS (wurtzite, P63mc): size of the birefringence 0.02."], "structure": {"cell": {"a": 3.809, "c": 18.688}, "sites": [["Zn", "2a", 0, 0, 0], ["Zn", "2b", "1/3", "2/3", 0.1668], ["Zn", "2b", "1/3", "2/3", 0.8332], ["S", "2a", 0, 0, 0.1251], ["S", "2b", "1/3", "2/3", 0.2916], ["S", "2b", "1/3", "2/3", 0.9581]], "relaxed_in": "r²SCAN", "starting_structure": "a calculated one from the Materials Project"}, "ground_state": {"method": "r²SCAN", "program": "dft", "energy_above_hull_meV_per_atom": 0, "magnetic_order": "none"}, "notes_on_the_results": {"notes": ["Every transition is moved up by 0.67 eV, which makes the least direct gap 3.40 eV, as in HSE06. That is also its band gap.", "The transition across r²SCAN's least direct gap, at Γ, is allowed: its Kane energy 2|p|²/m is 11 eV, as a mean over polarisations (11 across c and 12 along c). That is summed over the 3 transitions within about 0.03 eV of the lowest.", "The polarisations' onsets lie close together: their spread, from where one reaches 1 per μm to where all do, is 0.03 eV.", "Up to 10 eV, the mean ε₂, smoothed, has peaks of 14 at 7.1 eV and 8.9 at 8.7 eV."]}, "run_times": {"this_property": ["HSE06 single point (12 atoms, 72 k-points): 31 s on 16 vCPUs (AMD EPYC).", "r²SCAN single point with independent-particle optics, 2 runs (12 atoms, 128 k-points): 11 s (1 k-point for the optics, 22 empty bands) and 3.1 min (46 empty bands) on 4 vCPUs (AMD EPYC).", "Together these used 22 vCPU-minutes."]}}